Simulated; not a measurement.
{"formula": "MgTiW(PO4)3", "space_group": "Cc", "property": "relaxed structure and formation energy", "method": {"name": "r²SCAN+U (U = 1.4 eV on Ti and 3 eV on W)", "program": "dft", "known_error": "On oxides and halides with a U in our tests, it missed measured formation enthalpies by 0.03 eV per atom and volumes by 1% on average. Its competing phases and elements may have used any of our builds. Put on one zero, their energies agreed within 0.13 meV per atom in nine of ten, but about one magnetic run in fifty ended in another state."}, "notes": ["A learned potential took the relaxation's first steps, and DFT finished it. No distortion of lower symmetry was looked for, except any that an order of spins or orbitals brings, so the crystal may be unstable against one.", "The values with spin–orbit coupling rest on a further run, with no atom moved and the spins started along c. All the others leave it out.", "The hull is built from a list of measured and predicted phases of these elements, in the same method. Most of those were relaxed by a learned potential and then loosely by DFT, which in a few left the potential's cell as it was.", "The energies of the metals with a U, and of O₂, F₂ and Cl₂, each have a shift that is fitted to measured formation enthalpies.", "A label such as P1 counts that element's sites, in the structure's order.", "The formation energy is relative to hcp Mg, Ti's fitted energy, W's fitted energy, black P (measured enthalpies usually start from red P or else from white P, which lies higher) and O₂'s fitted energy.", "The formation energy isn't corrected for spin–orbit coupling.", "The gap in r²SCAN+U may be too narrow, but a U on Mo or W can also open a gap in a crystal that is really a metal.", "The magnetic orders were compared without spin–orbit coupling, which is strong on W, and can change which is lowest.", "r²SCAN+U can choose the wrong magnetic order, or give one to a crystal that really has none.", "A U can give moments to a compound with one d electron that really has none, as it does the metal SrVO₃, and VO₂, whose ions really pair.", "With a U, an order of the d orbitals can distort a crystal far more than it really does."], "caution": "Some of these results are doubtful; see the notes after them.", "structure": {"cell": {"a": 14.649, "b": 8.663, "c": 8.592, "beta": 124.04}, "sites": [["Mg", "4a", 0, 0.2499, 0], ["Ti", "4a", 0.1433, 0.2502, 0.8672], ["W", "4a", 0.3556, 0.248, 0.6494], ["P", "4a", 0.0991, 0.3971, 0.4637], ["P", "4a", 0.2466, 0.0476, 0.258], ["P", "4a", 0.3957, 0.3977, 0.0578], ["O", "4a", 0.0126, 0.3264, 0.2654], ["O", "4a", 0.0805, 0.4277, 0.9484], ["O", "4a", 0.0867, 0.3374, 0.6152], ["O", "4a", 0.1564, 0.1508, 0.102], ["O", "4a", 0.1942, 0.0504, 0.8323], ["O", "4a", 0.2089, 0.3483, 0.4952], ["O", "4a", 0.2837, 0.3602, 0.018], ["O", "4a", 0.3036, 0.0518, 0.6877], ["O", "4a", 0.3415, 0.151, 0.4122], ["O", "4a", 0.4067, 0.3463, 0.9003], ["O", "4a", 0.4164, 0.4233, 0.5712], ["O", "4a", 0.4821, 0.3271, 0.2505]], "relaxed_in": "r²SCAN+U (U = 1.4 eV on Ti and 3 eV on W)", "before_relaxation": {"source": "a calculated one from the Alexandria database", "space_group": "R3c", "cell": {"a": 8.767, "c": 21.09}, "sites": [["Mg", "6a", 0, 0, 0], ["Ti", "6a", 0, 0, 0.1453], ["W", "6a", 0, 0, 0.3575], ["P", "18b", 0.0101, 0.3022, 0.249], ["O", "18b", 0.0023, 0.1892, 0.1896], ["O", "18b", 0.0101, 0.1889, 0.9244], ["O", "18b", 0.0258, 0.2166, 0.3084], ["O", "18b", 0.1749, 0.4882, 0.239]]}}, "values": {"formation_energy_eV_per_atom": -2.627, "energy_above_hull_meV_per_atom": 35, "band_gap_eV": 1.06, "gap_is_direct": false, "least_direct_gap_eV": 1.93, "density_g_per_cm3": 3.98, "volume_Å3_per_atom": 12.55, "magnetic_order": "ferrimagnetic", "kind_of_order_is_decided_in_this_method": false, "net_moment_μB_per_formula_unit": 1.0, "band_gap_with_spin_orbit_eV": 1.07, "dimensions_of_bonding": 3, "is_polar": true, "nearest_neighbours_Å": {"P–O": 1.5, "Ti–O": 1.96, "W–O": 1.96, "Mg–O": 2.12}, "neighbours": {"Mg": "6 O at 2.12 to 2.28 Å", "Ti": "6 O at 1.96 to 2.10 Å [TiO₆ octahedron, angles 79 to 100°]", "W": "6 O at 1.96 to 2.11 Å [WO₆ octahedron, angles 79 to 98°]", "P1, P2 and P3": "4 O at 1.50 to 1.57 Å", "O1, O9 and O11": "1 P at 1.56 to 1.57 Å, 1 W at 2.03 to 2.11 Å and 1 Mg at 2.18 to 2.28 Å", "O2, O4 and O12": "1 P at 1.53 to 1.54 Å, 1 Ti at 2.09 to 2.10 Å and 1 Mg at 2.12 to 2.13 Å", "O3, O5 and O7": "1 P at 1.50 to 1.51 Å and 1 Ti at 1.96 to 1.98 Å (P–O–Ti 149 to 154°)", "O6, O8 and O10": "1 P at 1.52 to 1.54 Å and 1 W at 1.96 to 2.03 Å (P–O–W 151 to 156°)"}, "shortest_distances_of_other_pairs_Å": {"Mg–Ti": 2.9, "Mg–W": 3.03}, "lowest_mixture_of_other_formulas": [{"formula": "MgTi4(PO4)6", "space_group": "R-3", "share_of_atoms": 0.389, "formation_energy_eV_per_atom": -2.857, "structure_is_from": "the Materials Project"}, {"formula": "Mg2P2O7", "space_group": "P2_1/c", "share_of_atoms": 0.244, "formation_energy_eV_per_atom": -2.866, "structure_is_from": "the Materials Project"}, {"formula": "WO(PO4)", "space_group": "P2_12_12_1", "share_of_atoms": 0.233, "formation_energy_eV_per_atom": -2.329, "structure_is_from": "the Materials Project"}, {"formula": "TiP2O7", "space_group": "P2_1/c", "share_of_atoms": 0.111, "formation_energy_eV_per_atom": -2.761, "structure_is_by_analogy": true}, {"formula": "W", "share_of_atoms": 0.022}], "energy_above_that_mixture_meV_per_atom": 35}, "notes_on_the_results": {"notes": ["The crystal's relaxation began in space group R3c with 36 atoms in the primitive cell, and didn't keep that symmetry.", "Through its 6 O, Mg shares faces with 1 Ti and 1 W, and corners with 6 P. Through its 6 O, Ti shares a face with 1 Mg, and corners with 6 P. Through its 6 O, W shares a face with 1 Mg, and corners with 6 P. Through its 4 O, each P shares corners with 2 Mg, 2 Ti and 2 W.", "No other structure of this formula was found to lie lower.", "The lowest calculated mixture of competing phases rests on the fitted energy of W, with which that metal's compounds are usually off by 0.1 eV for each of its atoms, and seldom by over 0.3. Alloys and other metal-rich compounds of W are left out in r²SCAN+U, and one of them might lower the mixture.", "The magnetic order is undecided, since the lowest states are too close to rank with confidence.", "The gap depends on the order: in r²SCAN+U and on the same k-points, another state, with opposed spins and no net moment, has a gap that is 0.07 eV wider.", "Occupations of the d shells' natural orbitals, out of 1 for each spin, with U = 1.4 eV on Ti and 3 eV on W: Ti, majority 0.98, 0.21, 0.19, 0.10 × 2 and minority 0.19, 0.18, 0.09 × 2, 0.06; W, majority 0.98 × 2, 0.32, 0.29, 0.23 and minority 0.29, 0.28, 0.18, 0.14, 0.13.", "The electrons with a U may settle in several states, and this is the lowest that a search found in this cell. The orbitals with a U have less symmetry than the starting structure, and the atoms were free to follow.", "The band gap runs from the top of the valence bands at Γ in the minority spin to the bottom of the conduction bands at a point near k = (0, 0.46, 0) in the other. The least direct gap within one spin lies at the zone-boundary point k = (0.5, 0.5, −0.5). Here k is in the reciprocal axes of the conventional cell."]}, "run_times": {"relaxation_and_ground_state": ["The learned potential PET-MAD, first guess at the structure, which DFT may not use (36 atoms): 18 s on 4 vCPUs (AMD EPYC).", "r²SCAN+U single point (36 atoms, 3×3×3 k-mesh, spin-polarised): 1.9 min on 4 vCPUs (AMD EPYC).", "r²SCAN+U search for the lowest filling of the orbitals, 3 runs (36 atoms, spin-polarised, light settings): from 54 s (6 k-points) to 16 min (9 k-points) on 4 vCPUs (AMD EPYC), summing to 22 min.", "r²SCAN+U single point, 4 runs (36 atoms): from 24 s (24 k-points, light settings) to 2.2 min (3×3×3 k-mesh, spin-polarised) on 4 vCPUs (AMD EPYC), summing to 5.0 min.", "r²SCAN+U single point, 17 runs (spin-polarised): from 14 s (36 atoms, 16 k-points, light settings) to 4.3 min (72 atoms, 64 k-points) on 16 vCPUs (AMD EPYC), summing to 11 min.", "r²SCAN+U relaxation, 7 runs (spin-polarised): from 70 s (36 atoms, 96 k-points, 2 steps) to 11 min (72 atoms, 64 k-points, 7 steps) on 16 vCPUs (AMD EPYC), summing to 24 min.", "r²SCAN+U single point with band energies, 3 runs (36 atoms, spin-polarised): from 31 s (16 k-points, bands at 18 k-points) to 1.8 min (128 k-points, bands at 42 k-points) on 16 vCPUs (AMD EPYC), summing to 4.1 min.", "r²SCAN+U+SOC single point with band energies (36 atoms, 16 k-points, bands at 18 k-points): 61 s on 16 vCPUs (AMD EPYC).", "Together these used 13 vCPU-hours."]}}